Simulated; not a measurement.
{"formula": "Li2Ta4O11", "space_group": "R-3c", "property": "Seebeck coefficient against doping and temperature", "of": {"carriers": "holes"}, "method": {"name": "Boltzmann equation at a constant relaxation time, on HSE06's bands with spin–orbit coupling, as our own script fitted them to its levels and r²SCAN's", "program": "The DFT code and BoltzTraP2 26.3.1", "known_error": "In our only tests with gaps over 1 eV in r²SCAN, on three oxides and TiCoSb, whose gaps reach 2.2 eV, it fell short of all 14 measured coefficients, typically by a third. Our checks add no k-points between the lines that a note describes, so a value can occasionally be off by several times what they show, above all where many bands cross near an edge, as in a supercell."}, "notes": ["Each mass is that of one parabolic band with as many holes and the same conductivity or Seebeck coefficient.", "The values without an axis are for grains of all orientations side by side.", "While one sign of carrier conducts, the coefficient depends on how the relaxation time changes with energy, and not on its length. The second set of values has scattering in proportion to the density of states, which in doped crystals missed measurements by more, nearly always falling short, and sometimes had the wrong sign.", "Doping only moves the Fermi level in the static crystal's bands, which is crude at 10²¹ per cm³. Phonon drag and polarons are left out, and whether the crystal can be so doped or so heated isn't calculated.", "The remaining notes are on the crystal's structure and ground state.", "In a wide-gap oxide of Ti, V, Nb, Ta, Mo or W, the gap in r²SCAN is typically 0 to 15% below the measured edge of absorption, by our tests.", "With spin–orbit coupling a gap in r²SCAN is usually too narrow, so it needn't be nearer the real one than the gap without."], "caution": "Some of these results are doubtful; see the notes after them.", "structure": {"cell": {"a": 6.219, "c": 36.579}, "sites": [["Li", "12c", 0, 0, 0.1476], ["Ta", "6b", 0, 0, 0], ["Ta", "18e", 0.3586, 0, 0.25], ["O", "12c", 0, 0, 0.0933], ["O", "18e", 0.756, 0, 0.25], ["O", "36f", 0.0575, 0.2872, 0.531]], "relaxed_in": "r²SCAN", "starting_structure": "a calculated one from the Materials Project"}, "values": {"net_doping_per_cm3": [1e+18, 1e+19, 1e+20, 1e+21], "seebeck_coefficient_microvolt_per_K": {"300 K": [572, 377, 202, 91], "600 K": [724, 527, 334, 170], "900 K": [804, 606, 409, 225]}, "seebeck_coefficient_with_scattering_by_density_of_states_microvolt_per_K": {"300 K": [474, 279, 103, 8], "600 K": [607, 409, 217, 58], "900 K": [691, 493, 297, 118]}, "seebeck_coefficient_by_axis_microvolt_per_K": {"a": {"300 K": [576, 381, 207, 93], "600 K": [725, 527, 334, 167], "900 K": [798, 600, 403, 217]}, "c": {"300 K": [550, 354, 175, 80], "600 K": [722, 524, 334, 195], "900 K": [837, 639, 444, 269]}}, "conductivity_over_relaxation_time_1e18_per_ohm_m_s": {"300 K": [0.014, 0.14, 1.2, 7.8], "600 K": [0.0078, 0.077, 0.75, 5.9], "900 K": [0.0052, 0.052, 0.51, 4.5]}, "conductivity_over_relaxation_time_by_axis_1e18_per_ohm_m_s": {"a": {"300 K": [0.018, 0.17, 1.5, 11], "600 K": [0.01, 0.1, 0.97, 7.7], "900 K": [0.0066, 0.066, 0.65, 5.7]}, "c": {"300 K": [0.0065, 0.064, 0.54, 2.4], "600 K": [0.0031, 0.031, 0.29, 2.2], "900 K": [0.0022, 0.022, 0.22, 2.0]}}, "fermi_level_below_the_valence_band_top_eV": {"300 K": [-0.1, -0.04, 0.02, 0.13], "600 K": [-0.3, -0.18, -0.06, 0.08], "900 K": [-0.53, -0.35, -0.17, 0.02]}, "conductivity_mass_in_electron_masses": {"300 K": [2.0, 2.1, 2.3, 3.6], "600 K": [3.6, 3.6, 3.8, 4.8], "900 K": [5.5, 5.5, 5.5, 6.3]}, "seebeck_mass_in_electron_masses": {"300 K": [1.8, 1.9, 2.1, 3.2], "600 K": [3.0, 3.0, 3.1, 3.7], "900 K": [3.7, 3.7, 3.7, 4.0]}, "highest_power_factor_over_relaxation_time_1e10_W_per_m_K2_s": {"300 K": 6.6, "600 K": 17, "900 K": 23}, "doping_at_that_power_factor_per_cm3": {"300 K": 7e+20, "600 K": 1e+21, "900 K": 1e+21}, "seebeck_coefficient_at_that_power_factor_microvolt_per_K": {"300 K": 104, "600 K": 170, "900 K": 225}, "gap_of_these_bands_eV": 4.89}, "ground_state": {"method": "r²SCAN", "program": "dft", "energy_above_hull_meV_per_atom": 31, "magnetic_order": "none"}, "notes_on_the_results": {"notes": ["The bands are r²SCAN's, corrected by a fit to HSE06's own levels at 34 k-points. Near the edges the fit misses a point that is left out of it by about 3 meV, on average.", "The bands have a gap of 4.89 eV, against a gap of 3.85 eV in r²SCAN with spin–orbit coupling.", "The sums count the calculated bands' states within 1.2 eV of the band edges, with BoltzTraP2's limit on the Fermi function's argument (fd._FD_XMAX) set to 60. For the second set, our script finds the mean squared velocity at each energy in bins of 0.005 meV, on up to eight randomly shifted k-meshes.", "BoltzTraP2 interpolated the bands from 1,045 k-points that symmetry leaves distinct, and misses further points near the edges by about 1 meV. The crystal's lattice planes lie up to 12.2 Å apart, so each k-point near a band edge was put on a line of 16 across the zone, at right angles to those planes. As a check, the sums were repeated with lines of half as many, and with a Fourier series that is smoother from one line to the next, each time with other random shifts. That changes the given tables of Seebeck coefficients and conductivities by 3% or less, with a coefficient's size taken as at least 86 μV/K and at most 500.", "The highest power factor is sought among the dopings of 10¹⁷ to 10²¹ per cm³ that give the coefficient the carriers' own sign, and leave the Fermi level within 0.5 eV of the gap. At 600 and 900 K it is still rising at one of those limits."]}, "run_times": {"this_property": ["r²SCAN+SOC single point with band energies, 7 runs (34 atoms, 32 k-points): from 17 s (bands at 4 k-points) to 67 s (bands at 44 k-points) on 16 vCPUs (AMD EPYC), summing to 4.1 min.", "Gaussian-process model of a hybrid's correction to the bands, 3 runs: 1 to 2 s each on 4 vCPUs (AMD EPYC), summing to 5 s.", "HSE06+SOC single point with band energies, 5 runs (34 atoms, 16 k-points, bands at 6 k-points, light settings): 2.3 to 2.8 min each on 32 vCPUs (AMD EPYC), summing to 13 min.", "r²SCAN+SOC single point with band energies, 16 runs (34 atoms, 32 k-points): from 57 s (bands at 58 k-points) to 11 min (bands at 59 k-points) on 16 vCPUs (Intel Xeon), summing to 51 min.", "BoltzTraP2, band interpolation and Boltzmann transport, 3 runs (34 atoms, 28 bands): from 33 s (529 irreducible k-points) to 35 s (1,045 irreducible k-points) on 4 vCPUs (AMD EPYC), summing to 1.7 min.", "Together these used 22 vCPU-hours."]}}